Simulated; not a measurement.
{"formula": "NaBi3O4Br2", "space_group": "Amm2", "property": "band gap", "method": {"name": "HSE06, without phonons or spin–orbit coupling, but for the values that name the coupling", "program": "dft", "known_error": "In our tests on 56 compounds of Tl, Pb or Bi, HSE06 without spin–orbit coupling missed the measured gap by 0.5 eV on average, and was usually too wide."}, "notes": ["HSE06's band edges were sought on its k-mesh, at points where the ground state's bands lie at or near their edges, and where its own levels pointed to a narrower gap. So a place that symmetry doesn't fix is usually taken from those bands, and is only rough.", "The change that spin–orbit coupling makes to the gap is from HSE06 made self-consistent with it.", "In our tests on 16 gaps under 4 eV, HSE06 with the coupling was 0.2 eV narrower than measured on average, and it can be 1 eV narrower in an ionic crystal.", "Coordinates of k are in the reciprocal axes of the conventional cell."], "values": {"band_gap_eV": 3.2, "gap_type": "indirect", "valence_top_at": "near k = (0.49, 0.38, 1)", "conduction_bottom_at": "zone-boundary point k = (0, 0, 1)", "least_direct_gap_eV": 3.83, "least_direct_gap_at": "Γ", "band_gap_with_spin_orbit_eV": 2.73, "least_direct_gap_with_spin_orbit_eV": 3.35}, "structure": {"cell": {"a": 5.561, "b": 5.571, "c": 12.694}, "sites": [["Na", "2a", 0, 0, 0], ["Bi", "2a", 0, 0, 0.3173], ["Bi", "2b", 0.5, 0, 0.4933], ["Bi", "2b", 0.5, 0, 0.818], ["O", "8f", 0.2579, 0.2414, 0.4026], ["Br", "2a", 0, 0, 0.6578], ["Br", "2b", 0.5, 0, 0.1485]], "relaxed_in": "r²SCAN", "starting_structure": "a calculated one from the Materials Project"}, "ground_state": {"method": "r²SCAN", "program": "dft", "energy_above_hull_meV_per_atom": 0, "band_gap_eV": 2.71, "band_gap_with_spin_orbit_eV": 2.23, "magnetic_order": "none"}, "run_times": {"this_property": ["HSE06 single point with band energies, 2 runs (10 atoms, bands at 4 k-points): 16 s (48 k-points) and 17 s (3×3×3 k-mesh) on 16 vCPUs (AMD EPYC).", "HSE06+SOC single point with band energies (10 atoms, 3×3×3 k-mesh, bands at 4 k-points): 84 s on 16 vCPUs (AMD EPYC).", "Together these used 31 vCPU-minutes."]}}